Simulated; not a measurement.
{"formula": "Cs5TaO4F2", "space_group": "Amm2", "property": "effective masses", "method": {"name": "r²SCAN+rVV10 without spin–orbit coupling or phonons, as the bare bands' conductivity masses, averaged over each edge's carriers at 300 K", "program": "The DFT code and BoltzTraP2 26.3.1", "known_error": "We have no test on bands as narrow as its holes', whose masses depend strongly on the functional, and whose real carriers often hop as small polarons, while in our tests the electrons' masses of 12 semiconductors were 8% off HSE06's."}, "notes": ["A carrier's mass is the harmonic mean over directions.", "The distance to the next band is the least at one k-point, among the states within 0.1 eV of the edge.", "Values are capped at 50 mₑ. A heavier mass is only rough, and the interpolation's noise can make it far too light.", "The remaining notes are on the crystal's structure and ground state.", "In a wide-gap oxide of Ti, V, Nb, Ta, Mo or W, the gap in r²SCAN+rVV10 is typically 0 to 15% below the measured edge of absorption, by our tests."], "values": {"electron_mass_mₑ": 0.56, "electron_masses_by_direction_mₑ": {"along b": 0.5, "along c": 0.58, "along a": 0.6}, "electron_density_of_states_mass_mₑ": 0.55, "effective_density_of_conduction_states_at_300_K_per_cm3": 1e+19, "conduction_bottom_at": "Γ", "distance_to_the_next_conduction_band_eV": 0.94, "hole_mass_mₑ": 4.3, "hole_masses_by_direction_mₑ": {"along a": 1.6, "along b": 29, "along c": "over 50"}, "hole_density_of_states_mass_mₑ": 10, "effective_density_of_valence_states_at_300_K_per_cm3": 8.2e+20, "valence_top_at": "Γ", "distance_to_the_next_valence_band_eV": 0.01}, "structure": {"cell": {"a": 8.411, "b": 10.628, "c": 6.888}, "sites": [["Cs", "2a", 0, 0, 0], ["Cs", "8f", 0.2632, 0.1795, 0.4918], ["Ta", "2b", 0.5, 0, -0.0045], ["O", "4c", 0.3202, 0, 0.152], ["O", "4e", 0.5, 0.142, 0.8376], ["F", "4d", 0, 0.2266, 0.7513]], "relaxed_in": "r²SCAN+rVV10", "starting_structure": "a calculated one from the Alexandria database"}, "ground_state": {"method": "r²SCAN+rVV10", "program": "dft", "energy_above_hull_meV_per_atom": 27, "magnetic_order": "none"}, "notes_on_the_results": {"notes": ["Holes, whose edge lies at Γ: 1.55 mₑ along a, 29.2 along b and 58 along c, with a harmonic mean of 4.30. Their density-of-states mass, with all bands and valleys, is 10.2 mₑ. At the edge's own wavevector, the next band lies 0.06 eV lower. Among the states within 0.1 eV of the edge, that vertical distance falls to about 0.01 eV."]}, "run_times": {"this_property": ["r²SCAN+rVV10 single point with band energies, 5 runs (12 atoms, 45 k-points): from 11 s (bands at 40 k-points) to 43 s (bands at 320 k-points) on 16 vCPUs (Intel Xeon), summing to 2.5 min.", "BoltzTraP2, band interpolation and Boltzmann transport (12 atoms, 5 bands, 498 irreducible k-points): 4 s on 4 vCPUs (Intel Xeon).", "Together these used 41 vCPU-minutes."]}}